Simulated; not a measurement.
{"what": "The passage of one CO molecule from the gas through graphene with a six-atom hole (one ring) whose 6 rim atoms are replaced by O.", "series": ["Gases through graphene with a six-atom hole (one ring) whose 6 rim atoms are replaced by O (the gas changes)", "CO through openings in graphene (the opening changes)"], "method": "Plane-wave PAW DFT in VASP 6.6.1, with Gaussian smearing of 0.05 eV, and a correction of the energy for the cell's dipole. Structures, and every value that names no other method, are from r²SCAN+rVV10 on a shifted 2×2 k-mesh, at its own lattice constant. Structures, paths and vibrations are on quicker settings (450 eV, coarser grids and softer datasets), and the values under energies are single points at 500 eV. At each minimum and top the next lower total moment was tried too. So was the next higher, if the free guest and the empty sheet have that much, if moments were opposed, or if the gap for turning a spin was under 1.2 eV. Where a low-lying state had two or more unpaired electrons on separate atoms, one start with those opposed was tried as well. The values of HSE06+D3(BJ), rev-vdW-DF2, RPBE+D3(0) are single points at those structures, from r²SCAN+rVV10's lowest spin state and any of another total within 0.4 eV, and not their own minima or saddles. D3 is added by the library dftd3, with no three-body term. Each value under energies includes the change that r²SCAN+rVV10 gave on a shifted 4×4 k-mesh. The periodic cell is neutral, with one guest, and the sheet free-standing, with no substrate or field. Spin is collinear, with no spin–orbit coupling. Energies are static, with no zero-point or thermal terms, except where they say so.", "search": "The learned potential PET-MAD-S 1.6 proposed the structures. It relaxed the gas from 36 random places and turns within the sheet, each at a fixed height and within 3.0 Å of the defect's middle, and from ten above it. From 1 of the lowest of those in which the gas and the sheet stayed whole, it pulled the gas out to both sides, which gave 1 whole way through. r²SCAN+rVV10 followed the lowest from end to end, by our own optimiser: each image was relaxed across the path, with a spring to its proposed place, and the saddles of any highest humps were then converged with no spring. A saddle's order was tested only in the gas's own vibrations. Minima were relaxed in r²SCAN+rVV10 with every atom free and the cell fixed. No way was tried on which the gas comes out in pieces or changes atoms with the sheet, and reactions weren't searched for, so a lower route or minimum may exist.", "lab_check": "This kind missed four of its five marks against measurements, in r²SCAN+rVV10, one of them only for want of two rates. The barriers out of bilayer silica's cage for Ar, Kr and Xe are 1% under, 11% over and 22% over those that we infer from release temperatures on Ru (Zhong et al., Adv. Funct. Mater. 29, 1806583), so their rise from Ar to Xe is 57% too steep. Ten wells on graphene are 19% deeper in all than values scaled from graphite's, and neon's twice as deep. Three wells' heights are within 4%. Of twelve measured limits on rates through perfect sheets, ten are met, and for two we have no rate. We found no measured barrier for a known vacancy, boundary or hole, so those are unchecked.", "known_errors": "The search can miss a lower path or minimum. Eight random cases were searched again, harder and from another seed: seven gave the same within 2 meV, and one a top 16% higher. In cells 1.8 times as large, three cases on graphene and h-BN had tops and wells within 7%. The other functionals are at the main one's lattice constant, so part of their spread is strain. In graphene and h-BN, RPBE gains about 0.8 eV for each Å by which the sheet's bonds lengthen in all, which can be most of a low barrier, and rev-vdW-DF2 a third of that. On the chalcogenides that turns the relaxations' noise into up to 0.01 eV, or all of helium's well. ", "definitions": "Energies count from the free, relaxed gas and the empty sheet, unless they say otherwise. The path runs from above the sheet to below it. A height is that of the gas's centre of mass over the sheet's middle plane, as that lies about the opening. A well is a minimum in which the gas is whole, and none of its atoms lies within 1.2 times their covalent radii's sum of one of the sheet's. A minimum that fails that test counts as bonded, but for a noble gas's. The energy that is simply called the well's is that of the lowest before the path's first hump, or where the faces are alike, of any deeper one after its last, whose mirror image would come first. One within the opening is any between the first and last humps, and can lie outside the sheet. The contacts are the shortest, and the tightest for the atoms' covalent radii, and needn't be whole shells. An element's widening is the mean move, away from the gas and within the sheet's plane, of its atom that is nearest to the gas and any up to 0.3 Å further. A tilt is the angle of the line from its O to its C from the upward normal.", "empty_sheet": {"cell": "C60O6", "lattice_constant_A": 2.456, "faces_are_alike": true, "widest_straight_channel_radius_to_the_nuclei_A": 2.82, "buckling_A": 0.0, "cell_moment_muB": 0, "about": "It was relaxed from the lowest form that an earlier search, in our DFT code, had found from starts near the plain cut. One whose atoms have hopped to other sites could be lower.", "largest_move_as_the_opening_relaxed_A": 0.04}, "free_gas": {"bonds_A": ["O–C 1.135"], "moment_muB": 0}, "energies": {"top_over_the_free_gas_eV": {"r²SCAN+rVV10": 0.017, "HSE06+D3(BJ)": 0.08, "rev-vdW-DF2": 0.104, "RPBE+D3(0)": 0.172}, "well_over_the_free_gas_eV": {"r²SCAN+rVV10": -0.146, "HSE06+D3(BJ)": -0.149, "rev-vdW-DF2": -0.142, "RPBE+D3(0)": -0.141}, "top_over_the_well_eV": {"r²SCAN+rVV10": 0.163, "HSE06+D3(BJ)": 0.229, "rev-vdW-DF2": 0.247, "RPBE+D3(0)": 0.313}}, "agreement": {"top_over_the_free_gas": "The 4 functionals span 0.15 eV (912% of r²SCAN+rVV10's value), and agree on the sign.", "well_over_the_free_gas": "The 4 functionals span 0.008 eV (5% of r²SCAN+rVV10's value), and agree on the sign."}, "the_gas's_vibrations_per_cm": {"about": "Harmonic, with the sheet held still, and negative where imaginary. Those under about 100 are within the noise.", "free": [2191], "at_the_top": [133, 138, 165, 171, 2207], "along_the_path": -77}, "what_zero_point_energy_would_add_to_the_top_eV": 0.039, "rates": {"about": "Passages a second through one opening, from the gas at 1 bar, by harmonic transition-state theory with no tunnelling: the prefactor times exp(−top/kT). The prefactor has the ideal gas's free energy, and its vibrations and zero-point energy, free and at the top, with the sheet held still and soft or imaginary modes taken as at least 50 cm⁻¹. It counts one saddle, however many alike there are, and assumes that the opening is empty, so it's rough, by a factor of ten or more. A method whose rate would exceed that at which the gas arrives at the channel is left out.", "at_25_C": {"the_gas's_entropy_J_per_mol_K": 198, "log10_of_arrivals_per_s": 8.9, "log10_of_the_prefactor_per_s": 4.5, "log10_of_the_rate_per_s": {"r²SCAN+rVV10": 4.2, "HSE06+D3(BJ)": 3.1, "rev-vdW-DF2": 2.7, "RPBE+D3(0)": 1.6}, "spread_in_decades": 2.6}, "at_400_C": {"the_gas's_entropy_J_per_mol_K": 222, "log10_of_arrivals_per_s": 8.7, "log10_of_the_prefactor_per_s": 5.1, "log10_of_the_rate_per_s": {"r²SCAN+rVV10": 4.9, "HSE06+D3(BJ)": 4.5, "rev-vdW-DF2": 4.3, "RPBE+D3(0)": 3.8}, "spread_in_decades": 1.2}}, "well_before_the_top": {"height_A": 2.16, "from_the_axis_A": 0.23, "tilt_degrees": 77, "own_bonds_A": ["O–C 1.135"], "closest_contacts_A": ["C to O 3.14", "C to O 3.15", "O to O 3.28", "O to O 3.36", "O to O 3.42"], "bader_charge_e": 0.0, "largest_move_of_a_sheet_atom_A": 0.02, "cell_moment_muB": 0}, "top_of_the_path": {"height_A": -0.23, "from_the_axis_A": 0.0, "tilt_degrees": 178, "own_bonds_A": ["O–C 1.133"], "closest_contacts_A": ["O to O 2.83", "O to O 2.84", "O to O 2.84", "C to O 2.94", "O to O 2.85", "C to O 2.95"], "bader_charge_e": 0.0, "widening_A": {"O": 0.01}, "largest_move_of_a_sheet_atom_A": 0.01, "cell_moment_muB": 0, "energy_of_deforming_the_sheet_alone_eV": 0.0}, "path": {"about": "In r²SCAN+rVV10 on the quicker settings and the coarser mesh, with the smearing's entropy. Here energies count from the first image, in which the gas is already near the sheet, at about -0.04 eV from the free gas. The images include the saddles that were climbed. The others are only roughly relaxed, on springs, and can lie a few per cent over those. Of two humps that mirror each other only one was climbed.", "images_height_A": [3.39, 2.85, 2.32, 1.79, 1.26, 0.73, 0.19, -0.23, -0.86, -1.31, -1.8, -2.33, -2.87, -3.4], "images_eV": [0.0, -0.02, -0.04, -0.04, -0.02, 0.0, 0.04, 0.06, 0.02, -0.03, -0.09, -0.1, -0.06, -0.02], "images_tilt_degrees": [175, 173, 171, 177, 179, 180, 180, 178, 171, 143, 119, 105, 103, 106], "saddles": [{"height_A": -0.23, "eV": 0.06}]}, "structures": {"about": "Cartesian positions in Å, from r²SCAN+rVV10, of the guest and then of 24 of the sheet's atoms about its way.", "cell": [[14.737, 0.0, 0.0], [-7.368, 12.762, 0.0], [0.0, 0.0, 14.0]], "empty": ["C -1.21 3.51 0.00", "O 0.00 2.82 0.00", "C -1.23 4.94 0.00", "C 2.43 -2.81 0.00", "O 2.45 -1.41 0.00", "O 2.45 1.41 0.00", "C 3.65 0.70 0.00", "C 1.21 3.51 0.00", "C 2.43 2.81 0.00", "C 1.23 4.94 0.00", "C 3.65 -0.70 0.00", "C 4.89 -1.40 0.00", "C 4.89 1.40 0.00", "C 3.66 3.53 0.00", "C -3.65 0.70 0.00", "C -2.43 -2.81 0.00", "C -1.21 -3.51 0.00", "C -3.65 -0.70 0.00", "O -2.45 -1.41 0.00", "O -2.45 1.41 0.00", "C -3.66 3.53 0.00", "C -2.43 2.81 0.00", "O 0.00 -2.82 0.00", "C 1.21 -3.51 0.00"], "well_before_the_top": ["O -0.04 0.27 2.05", "C 0.42 -0.74 2.30", "C -1.21 3.51 0.00", "O 0.00 2.82 -0.01", "C -1.23 4.94 0.00", "C 2.43 -2.81 0.00", "O 2.45 -1.41 -0.01", "O 2.45 1.41 0.00", "C 3.65 0.70 0.00", "C 1.21 3.51 0.00", "C 2.43 2.81 0.00", "C 1.23 4.94 0.00", "C 3.65 -0.70 0.00", "C 4.89 -1.40 0.00", "C 4.89 1.40 0.00", "C 3.66 3.53 0.00", "C -3.65 0.70 0.00", "C -2.43 -2.81 0.00", "C -1.21 -3.51 0.00", "C -3.65 -0.70 0.00", "O -2.44 -1.41 0.00", "O -2.45 1.41 0.00", "C -3.66 3.53 0.00", "C -2.43 2.81 0.00", "O 0.00 -2.82 -0.02", "C 1.21 -3.51 0.00"], "top_of_the_path": ["O 0.01 0.01 0.26", "C -0.02 -0.01 -0.87", "C -1.22 3.51 0.00", "O 0.00 2.83 0.00", "C -1.23 4.94 0.00", "C 2.43 -2.81 0.00", "O 2.45 -1.42 0.00", "O 2.45 1.42 0.00", "C 3.65 0.70 0.00", "C 1.22 3.51 0.00", "C 2.43 2.81 0.00", "C 1.23 4.94 0.00", "C 3.65 -0.70 0.00", "C 4.89 -1.40 0.00", "C 4.89 1.40 0.00", "C 3.66 3.54 0.00", "C -3.65 0.70 0.00", "C -2.43 -2.81 0.00", "C -1.22 -3.51 0.00", "C -3.65 -0.70 0.00", "O -2.45 -1.42 0.01", "O -2.45 1.42 0.00", "C -3.66 3.54 0.00", "C -2.44 2.81 0.00", "O 0.00 -2.83 0.00", "C 1.22 -3.51 0.00"]}, "run_times": ["r²SCAN+rVV10 relaxations of the perfect sheet's unit in VASP, at eight lattice constants (2 atoms): 292 s on 8 vCPUs (AMD EPYC).", "r²SCAN+rVV10 relaxation in VASP, with any trials of other spin states, 5 runs (66 to 68 atoms): 544 to 9,893 s each on 16 vCPUs (AMD EPYC).", "r²SCAN+rVV10 relaxation in VASP, with any trials of other spin states (2 atoms): 258 s on 8 vCPUs (AMD EPYC).", "a search for resting places and paths, by the learned potential PET-MAD-S 1.6 (68 atoms): 402 s on 8 vCPUs (AMD EPYC).", "r²SCAN+rVV10 relaxation of one image across its path, in VASP, 14 runs (68 atoms): 318 to 938 s each on 16 vCPUs (AMD EPYC, Intel Xeon).", "r²SCAN+rVV10 search for a saddle in VASP, with the guest's vibrations and any trials of other spin states there (68 atoms): 3,409 s on 16 vCPUs (Intel Xeon).", "single points in VASP, with any trials of other spin states, by r²SCAN+rVV10, rev-vdW-DF2, RPBE+D3(0), 3 runs (66 to 68 atoms): 2,170 to 3,235 s each on 16 vCPUs (AMD EPYC).", "single points in VASP, with any trials of other spin states, by r²SCAN+rVV10, HSE06+D3(BJ), 3 runs (66 to 68 atoms): 1,606 to 2,825 s each on 32 vCPUs (AMD EPYC).", "single points in VASP, with any trials of other spin states, by r²SCAN+rVV10 (66 atoms): 613 s on 16 vCPUs (AMD EPYC).", "the guest's vibrations by finite differences, in r²SCAN+rVV10, in VASP (2 atoms): 657 s on 8 vCPUs (AMD EPYC).", "single points in VASP, with any trials of other spin states, by r²SCAN+rVV10, rev-vdW-DF2, RPBE+D3(0) (2 atoms): 171 s on 8 vCPUs (Intel Xeon).", "single points in VASP, with any trials of other spin states, by r²SCAN+rVV10, HSE06+D3(BJ) (2 atoms): 110 s on 8 vCPUs (Intel Xeon).", "single points in VASP, with any trials of other spin states, by r²SCAN+rVV10 (2 atoms): 113 s on 8 vCPUs (AMD EPYC)."]}